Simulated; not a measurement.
{"formula": "AcMo(PO4)2", "space_group": "P-3", "property": "Bader charges", "method": {"name": "r²SCAN+U (U = 2.7 eV on Mo), with Bader's analysis of the density", "program": "our DFT code", "known_error": "In our tests on over 100 crystals, our DFT code's and VASP's mean charges of an element differed by 0.01 e in the median, and by about 0.3 e at most, in perchlorates, where our DFT code's match a calculation with all the electrons."}, "notes": ["A Bader charge is not an oxidation state: in a salt it's usually smaller, and in an alloy it also counts how the atoms share the space.", "Our own script averages the atoms' charges, and gives any maximum of the density on a bond between two like atoms of a non-metal or metalloid to those atoms.", "The values leave out spin–orbit coupling.", "The remaining notes are on the crystal's structure and ground state.", "The gap in r²SCAN+U may be too narrow, but a U on Mo or W can also open a gap in a crystal that is really a metal.", "r²SCAN+U can choose the wrong magnetic order, or give one to a crystal that really has none."], "caution": "The crystal's structure or ground state is in some doubt; see the notes after the results.", "structure": {"cell": {"a": 4.98, "c": 7.383}, "sites": [["Ac", "1a", 0, 0, 0], ["Mo", "1b", 0, 0, 0.5], ["P", "2d", "1/3", "2/3", 0.2457], ["O", "2d", "1/3", "2/3", 0.0375], ["O", "6g", 0.0786, 0.3443, 0.3073]], "relaxed_in": "r²SCAN+U (U = 2.7 eV on Mo)", "starting_structure": "a calculated one from the Alexandria database"}, "values": {"mean_charges_e": {"Ac": 2.42, "Mo": 2.12, "P": 3.88, "O": -1.54}, "mean_basin_volumes_Å3": {"Ac": 21.1, "Mo": 13.1, "P": 2.8, "O": 14.9}}, "ground_state": {"method": "r²SCAN+U", "program": "our DFT code", "energy_above_hull_meV_per_atom": 17, "magnetic_order": "ferromagnetic", "kind_of_order_is_decided_in_this_method": false}, "notes_on_the_results": {"notes": ["The remaining notes are on the crystal's structure and ground state.", "The magnetic order is undecided, since the lowest states are too close to rank with confidence.", "The gap depends on the order: in r²SCAN+U and on the same k-points, another state, with opposed spins and no net moment, has a gap that is 0.07 eV wider."]}, "run_times": {"this_property": ["Our DFT code, r²SCAN+U single point with Bader charges (12 atoms, 288 k-points, spin-polarised): 21 s on 16 vCPUs (Intel Xeon)."]}}